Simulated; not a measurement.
{"material": "amorphous SiO₂/largely crystalline HfO₂ with an oxide layer of 75% U and 25% Te", "family": "dipole layers between amorphous silica and largely crystalline hafnia", "design": {"dopant": "Te", "codopant": "U", "share": 75}, "added_cations_1e14_per_cm2": {"Te": 1.81, "U": 5.44}, "method": "Learned potentials made this structure. NEP89 quenched the two films, and PET-MAD relaxed them, and then, with every mass set to 25 u, melted the middle of the stack at 5000 K, held it at 3200 K for 4.5 ps, cooled it to 1400 K in 9 ps and then to 100 K, and relaxed it. r²SCAN at 500 eV (PAW, Γ point, dipole correction) then relaxed it for up to 12 steps, towards 0.12 eV/Å. Atoms tagged 0 stayed where the potentials put them, and those tagged 2 moved as one body. The undoped stacks' and crystalline oxides' values were calculated beforehand in the DFT code, with the same PAW files. A threshold shift is the vacuum step of a blank, which is the same stack with a layer of HfO₂, less this stack's.", "check_against_measurements": "This method missed its check: for six elements, differences between mean shifts were 0.32 V off, where 0.25 was allowed and predicting no change gives 0.44. That supports a large change's direction, and not its size. The other quantities are unchecked. No measured shift was compared for Te. No measured shift was compared for U.", "limits": "There is no silicon channel, gate metal or fixed charge, and the layer was put at the interface by hand. The potentials have no explicit long-range electrostatics. PET-MAD's energies favour large dipoles more than r²SCAN's do, so it probably exaggerates differences between layers. The slab's free faces can set its gap. The melt's height is fixed by an assumed volume for each oxide, which the added thickness mostly repeats.", "note": "This is one small glass. Its step scatters from glass to glass by 0.6 to 1.2 V, depending on the layer, so only the mean of many is a prediction. A state's shares are as the DFT code divides it among the atoms, and another division would give other shares.", "zero_of_the_shifts": "The blank only adds HfO₂ to HfO₂, which should shift nothing, yet its vacuum step lies 0.26 ± 0.05 V from that of the stack with no layer, for an unknown cause. So the zero of these shifts is unsure by about that much, and those from the blank were mostly more negative than the measured ones.", "threshold_shift_of_all_cells_V": {"mean": -0.305, "standard_error": 0.071, "cells": 121, "mean_from_the_stack_with_no_layer": -0.029}, "r2SCAN": {"vacuum_step_hafnia_less_silica_eV": -2.365, "slab_gap_eV": 1.329, "highest_filled_state_shares": {"O": 0.73, "Si": 0.01, "Hf": 0.01, "U": 0.24, "Te": 0.0}, "lowest_empty_state_shares": {"O": 0.09, "Si": 0.0, "Hf": 0.0, "U": 0.9, "Te": 0.0}, "threshold_shift_V": 0.685, "largest_force_left_eV_per_angstrom": 0.148, "dopants": {"Te": {"effective_coordination_number": 3.07, "oxygen_bond_angstrom": 1.895, "share_of_its_oxygens_on_Si": 0.67, "share_of_its_oxygens_on_Hf": 0.17}, "U": {"effective_coordination_number": 4.08, "oxygen_bond_angstrom": 1.975, "share_of_its_oxygens_on_Si": 0.23, "share_of_its_oxygens_on_Hf": 0.42}}, "Si_O_Si_bridges": 41, "oxygens_on_one_Si": 14, "O_O_bonds": 0}, "structure_from_the_learned_potentials": {"cell_angstrom": [10.5, 10.5, 31.0], "elements": "O O Si O O Si O Si Si O O O Si O O O O O O O O O O Si O O O O O Si Si O Si Si O O O O Si O O O O Si Si O Si Si Si O O Si Si O Si O O O Si O O O Si O Si O O Si O O O Si O O Hf O O O Hf O Hf O O O O O O Hf O O Hf O O O O O Hf O Hf O Hf O Hf O Hf Hf O Hf Hf Hf O Hf O O Hf O O Hf O Hf O Hf O O O O O O O O Hf Hf O Hf O O O O Hf O Hf O O O U O U O O O O Te O O U O U O O O O O U O O O O O O O U O Te O", "tags": "101110010000011110111100011001100101111000100010100000101101001000011010121221211211122112111121122211222212222121212122112212211112111222211212111111111111111111111111111111", "positions_angstrom": [[6.44, 7.046, 11.22], [4.267, 9.809, 8.99], [10.002, 8.043, 16.67], [7.237, 5.09, 15.613], [5.822, 2.549, 20.005], [1.011, 0.326, 6.943], [6.202, 9.382, 7.07], [10.276, 3.882, 12.111], [4.406, 6.244, 7.411], [1.91, 1.123, 5.841], [3.037, 5.492, 7.802], [6.726, 3.792, 5.382], [10.164, 8.204, 6.83], [1.17, 6.401, 10.127], [4.226, 4.491, 18.095], [9.4, 3.427, 13.414], [3.73, 6.512, 16.348], [7.624, 4.59, 7.8], [2.23, 9.454, 10.729], [8.056, 9.031, 11.661], [0.735, 5.166, 12.35], [2.765, 1.454, 10.174], [8.337, 10.475, 8.06], [10.288, 6.881, 9.371], [7.386, 8.302, 9.109], [1.482, 3.663, 9.312], [4.649, 4.151, 15.522], [5.408, 3.419, 7.664], [9.9, 5.67, 8.366], [2.015, 2.838, 10.6], [7.994, 2.58, 13.33], [10.489, 1.35, 7.648], [3.357, 1.663, 6.368], [1.967, 5.586, 11.323], [8.288, 2.269, 6.728], [2.789, 9.953, 16.732], [2.697, 7.963, 13.946], [2.829, 4.142, 11.213], [7.717, 7.806, 10.608], [9.252, 4.658, 5.878], [2.946, 2.609, 7.649], [0.332, 9.541, 6.217], [0.704, 2.651, 11.557], [2.288, 4.052, 7.977], [7.985, 3.82, 6.41], [8.599, 2.178, 9.364], [8.026, 3.106, 10.524], [4.647, 9.438, 7.449], [2.786, 10.386, 9.555], [0.233, 6.815, 6.195], [1.908, 10.267, 8.167], [6.268, 4.406, 8.653], [8.918, 1.454, 7.966], [4.84, 5.424, 6.046], [6.252, 3.845, 15.315], [10.433, 8.205, 8.444], [6.474, 2.537, 16.266], [6.626, 3.829, 10.099], [7.622, 9.087, 7.723], [9.122, 7.009, 10.483], [4.16, 0.255, 6.596], [5.475, 5.844, 8.62], [7.791, 6.596, 15.477], [4.175, 7.852, 7.202], [10.364, 5.351, 6.833], [8.543, 8.26, 6.67], [1.026, 4.237, 6.976], [3.672, 4.897, 16.642], [1.094, 7.976, 16.288], [4.233, 2.712, 5.452], [9.136, 4.19, 10.975], [5.255, 3.833, 6.067], [0.434, 6.04, 20.104], [6.78, 0.834, 25.558], [7.15, 2.605, 21.518], [6.783, 4.333, 25.568], [1.529, 0.832, 25.558], [8.082, 0.757, 18.194], [2.824, 9.574, 25.189], [8.284, 0.813, 21.627], [7.01, 6.073, 21.456], [9.55, 2.581, 23.799], [5.748, 0.858, 21.974], [10.128, 8.051, 18.266], [8.225, 4.363, 21.767], [9.221, 7.833, 25.61], [6.828, 6.08, 23.606], [4.568, 4.156, 20.037], [0.583, 9.498, 20.041], [6.825, 9.583, 23.601], [1.785, 6.166, 21.538], [8.408, 6.055, 19.901], [3.047, 7.801, 21.563], [5.71, 7.847, 21.921], [6.829, 2.59, 23.604], [9.717, 2.144, 16.238], [4.845, 7.364, 12.36], [1.577, 6.078, 23.606], [2.827, 2.577, 25.192], [6.781, 7.834, 25.559], [7.139, 9.524, 21.523], [0.473, 4.309, 21.986], [8.076, 9.58, 25.184], [4.297, 9.576, 23.799], [0.163, 0.831, 24.084], [8.077, 2.579, 25.188], [5.35, 6.917, 14.225], [8.077, 6.08, 25.191], [2.825, 6.075, 25.194], [0.162, 7.83, 24.085], [3.97, 7.827, 25.616], [4.51, 0.851, 20.316], [3.975, 4.326, 25.618], [5.75, 9.613, 20.069], [5.411, 7.828, 24.088], [0.453, 7.844, 21.967], [4.299, 6.078, 23.805], [9.677, 4.41, 20.296], [1.528, 7.827, 25.561], [0.166, 4.331, 24.089], [5.699, 4.297, 21.909], [1.903, 9.597, 21.513], [9.221, 0.828, 25.61], [9.548, 9.582, 23.793], [2.979, 4.562, 21.276], [3.969, 0.822, 25.612], [1.579, 2.587, 23.605], [2.516, 7.145, 19.155], [9.283, 9.357, 16.011], [3.031, 0.813, 21.771], [4.559, 7.958, 20.095], [5.416, 4.33, 24.092], [5.448, 6.105, 20.029], [1.894, 2.612, 21.464], [3.281, 2.487, 19.936], [4.302, 2.58, 23.805], [1.575, 9.578, 23.602], [9.225, 4.328, 25.612], [5.411, 0.828, 24.086], [8.21, 7.763, 21.751], [9.672, 7.736, 20.237], [1.532, 4.33, 25.567], [0.5, 0.9, 21.841], [9.549, 6.08, 23.802], [2.26, 9.402, 12.931], [8.536, 9.479, 19.984], [4.536, 1.095, 16.34], [6.678, 3.415, 13.806], [8.137, 1.243, 14.232], [8.589, 2.639, 19.968], [0.213, 0.932, 18.301], [8.759, 8.991, 13.46], [2.1, 4.523, 16.558], [0.626, 2.794, 19.93], [9.669, 0.788, 19.947], [4.41, 9.212, 12.443], [8.189, 0.894, 16.301], [2.376, 1.967, 16.899], [3.138, 6.582, 11.776], [4.76, 0.978, 18.145], [9.218, 6.698, 16.202], [6.737, 7.488, 16.396], [0.922, 2.982, 17.486], [4.162, 1.058, 14.607], [8.067, 7.212, 13.96], [10.133, 4.181, 18.074], [7.725, 2.154, 11.797], [3.203, 9.694, 19.789], [1.783, 0.616, 12.874], [0.025, 8.653, 13.094], [2.294, 8.565, 17.915], [6.386, 10.429, 16.085], [4.96, 7.919, 15.855], [4.52, 8.274, 17.973]]}, "structure_after_r2SCAN": {"cell_angstrom": [10.5, 10.5, 31.0], "elements": "O O Si O O Si O Si Si O O O Si O O O O O O O O O O Si O O O O O Si Si O Si Si O O O O Si O O O O Si Si O Si Si Si O O Si Si O Si O O O Si O O O Si O Si O O Si O O O Si O O Hf O O O Hf O Hf O O O O O O Hf O O Hf O O O O O Hf O Hf O Hf O Hf O Hf Hf O Hf Hf Hf O Hf O O Hf O O Hf O Hf O Hf O O O O O O O O Hf Hf O Hf O O O O Hf O Hf O O O U O U O O O O Te O O U O U O O O O O U O O O O O O O U O Te O", "tags": "101110010000011110111100011001100101111000100010100000101101001000011010121221211211122112111121122211222212222121212122112212211112111222211212111111111111111111111111111111", "positions_angstrom": [[6.517, 7.229, 11.356], [4.267, 9.809, 8.99], [10.523, 8.608, 16.763], [7.778, 5.505, 15.719], [6.473, 3.151, 20.142], [1.011, 0.326, 6.943], [6.202, 9.382, 7.07], [10.439, 3.998, 12.031], [4.406, 6.244, 7.411], [1.91, 1.123, 5.841], [3.037, 5.492, 7.802], [6.726, 3.792, 5.382], [10.164, 8.204, 6.83], [1.232, 6.446, 10.051], [4.809, 5.12, 18.285], [9.592, 3.697, 13.386], [4.208, 7.065, 16.521], [7.624, 4.59, 7.8], [2.253, 9.55, 10.783], [8.227, 9.179, 11.581], [0.937, 5.249, 12.252], [2.824, 1.476, 10.13], [8.337, 10.475, 8.06], [10.288, 6.881, 9.371], [7.386, 8.302, 9.109], [1.466, 3.659, 9.306], [5.141, 4.666, 15.739], [5.408, 3.419, 7.664], [9.9, 5.67, 8.366], [2.09, 2.856, 10.57], [8.192, 2.874, 13.392], [10.489, 1.35, 7.648], [3.357, 1.663, 6.368], [2.14, 5.636, 11.175], [8.288, 2.269, 6.728], [3.314, 10.513, 16.869], [2.809, 7.96, 13.595], [2.958, 4.156, 11.09], [7.777, 7.89, 10.619], [9.252, 4.658, 5.878], [2.946, 2.609, 7.649], [0.332, 9.541, 6.217], [0.816, 2.69, 11.584], [2.288, 4.052, 7.977], [7.985, 3.82, 6.41], [8.599, 2.178, 9.364], [8.11, 3.166, 10.522], [4.647, 9.438, 7.449], [2.805, 10.413, 9.538], [0.233, 6.815, 6.195], [1.908, 10.267, 8.167], [6.268, 4.406, 8.653], [8.918, 1.454, 7.966], [4.84, 5.424, 6.046], [6.723, 4.306, 15.461], [10.433, 8.205, 8.444], [6.988, 3.02, 16.432], [6.691, 3.868, 10.107], [7.622, 9.087, 7.723], [9.149, 7.033, 10.511], [4.16, 0.255, 6.596], [5.475, 5.844, 8.62], [8.296, 7.024, 15.572], [4.175, 7.852, 7.202], [10.364, 5.351, 6.833], [8.543, 8.26, 6.67], [1.026, 4.237, 6.976], [4.194, 5.45, 16.848], [1.618, 8.611, 16.357], [4.233, 2.712, 5.452], [9.28, 4.226, 10.893], [5.255, 3.833, 6.067], [1.06, 6.631, 20.247], [7.481, 1.448, 25.695], [7.803, 3.212, 21.651], [7.484, 4.948, 25.705], [2.23, 1.446, 25.695], [8.706, 1.378, 18.357], [3.525, 10.188, 25.326], [8.956, 1.395, 21.752], [7.663, 6.686, 21.586], [10.251, 3.196, 23.936], [6.432, 1.458, 22.102], [10.745, 8.586, 18.364], [8.89, 4.974, 21.896], [9.922, 8.448, 25.747], [7.529, 6.694, 23.743], [5.219, 4.766, 20.202], [1.214, 10.072, 20.141], [7.526, 10.198, 23.738], [2.445, 6.789, 21.662], [9.04, 6.658, 20.03], [3.715, 8.416, 21.722], [6.378, 8.463, 22.049], [7.53, 3.204, 23.741], [10.214, 2.667, 16.359], [4.854, 7.533, 12.408], [2.278, 6.692, 23.743], [3.528, 3.192, 25.329], [7.482, 8.449, 25.696], [7.772, 10.114, 21.65], [1.139, 4.89, 22.102], [8.777, 10.194, 25.322], [4.998, 10.19, 23.936], [0.864, 1.446, 24.222], [8.778, 3.194, 25.326], [5.618, 7.319, 14.272], [8.778, 6.695, 25.328], [3.526, 6.69, 25.331], [0.863, 8.445, 24.222], [4.671, 8.442, 25.753], [5.143, 1.454, 20.472], [4.676, 4.94, 25.755], [6.376, 10.21, 20.188], [6.112, 8.442, 24.225], [1.122, 8.462, 22.092], [5.0, 6.692, 23.942], [10.313, 5.008, 20.424], [2.23, 8.442, 25.698], [0.867, 4.945, 24.226], [6.376, 4.906, 22.043], [2.544, 10.206, 21.638], [9.922, 1.442, 25.746], [10.249, 10.196, 23.93], [3.636, 5.191, 21.424], [4.67, 1.437, 25.749], [2.28, 3.202, 23.742], [3.113, 7.752, 19.364], [9.721, 9.904, 16.181], [3.687, 1.416, 21.929], [5.179, 8.566, 20.222], [6.117, 4.944, 24.229], [6.088, 6.723, 20.168], [2.533, 3.231, 21.585], [3.943, 3.106, 20.124], [5.003, 3.194, 23.942], [2.276, 10.193, 23.739], [9.926, 4.943, 25.749], [6.112, 1.442, 24.223], [8.878, 8.371, 21.887], [10.313, 8.327, 20.37], [2.233, 4.945, 25.704], [1.16, 1.509, 21.938], [10.25, 6.695, 23.939], [2.419, 9.639, 12.944], [9.159, 10.066, 20.103], [5.032, 1.61, 16.511], [6.969, 3.799, 13.942], [8.423, 1.603, 14.388], [9.234, 3.228, 20.127], [0.829, 1.462, 18.436], [8.841, 9.33, 13.364], [2.616, 5.107, 16.815], [1.287, 3.406, 19.983], [10.287, 1.366, 20.076], [4.519, 9.426, 12.418], [8.675, 1.377, 16.446], [2.857, 2.558, 16.98], [3.394, 6.572, 11.519], [5.248, 1.598, 18.313], [9.71, 7.264, 16.303], [7.168, 7.914, 16.407], [1.388, 3.529, 17.576], [4.766, 1.532, 14.772], [8.458, 7.537, 14.019], [10.611, 4.735, 18.172], [7.832, 2.342, 11.909], [3.815, 10.303, 19.946], [2.265, 0.907, 12.992], [0.135, 9.17, 13.111], [2.836, 9.13, 18.07], [6.851, 10.923, 16.374], [5.426, 8.372, 15.84], [4.992, 8.876, 18.078]]}, "run_times": ["melt and quench of 2 cells with the learned potential PET-MAD, 64 runs (174 atoms): 2,227 to 6,177 s each on 4 vCPUs (AMD EPYC, Intel Xeon).", "r²SCAN relaxation, 127 runs (174 atoms): 573 to 6,241 s each on 16 vCPUs (AMD EPYC, Intel Xeon).", "HSE06 single point, 4 runs (174 atoms): 844 to 1,177 s each on 16 vCPUs (AMD EPYC)."]}